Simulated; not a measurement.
{"series": "Exchange of hydroxide, oxide or water for Cl⁻, and a proton, to give M(IV) with 1 × chloride, at a net charge of 0", "what_changes": "the element M", "about": "These values are gathered from the members' own records, and the series may have further members that aren't given here. A pair of members is compared in the methods that have both. The methods disagree on it if two put it in opposite orders, each by more than any stated margin, and it's otherwise too close to tell if one is within that margin. Signs are counted likewise. A percentage is null where the mean size is within the margin. Agreement between methods doesn't show that they're right.", "quantities": [{"quantity": "log₁₀ K of exchange, with 12 outer waters", "methods_and_checks": ["Single points in def2-TZVPD and SMD water, with any CCSD(T) in a local approximation (DLPNO) and near its basis limit, on B3LYP-D4's structures and vibrations of the lowest forms that a learned potential proposed, at 25 °C. Any CCSD(T) has ωB97M-V's outer waters. All methods share their arrangements, which scatter by about 6 kJ/mol a solute, so small differences between members may be chance. We found too few measured constants of this sort to check it. As a rough guide, this is the check of our binding constants. Against 553 binding constants that were measured, or follow from measured constants, ωB97M-V's values with 12 outer waters were 2.5 powers of ten off on average (50% of their mean size), with a mean error of +1.8.", {"for": ["Ti"], "about": "The local approximation can err more for a metal's oxo ions than for other species. On seven such reactions it was within 0.04 eV of canonical CCSD(T) for four, and off by 1.0, 2.2 and 2.3 powers of ten for the rest, the last being for HMnO₄'s pKa with no outer waters, which it puts at −2.0 against the canonical −4.3 (about 50% off)."}], "agreement": {"margin": 0.5, "all methods": {"on_each_pair's_order": {"agree": 19, "disagree": 1, "too_close_to_tell": 8}}, "PBE0-D3(BJ) against ωB97M-V": {"on_each_pair's_order": {"agree": 21, "disagree": 0, "too_close_to_tell": 7}, "mean_difference": -0.513, "mean_absolute_difference_as_percent_of_the_mean_size": 14.4}, "r²SCAN-D4 against ωB97M-V": {"on_each_pair's_order": {"agree": 21, "disagree": 0, "too_close_to_tell": 7}, "mean_difference": -1.66, "mean_absolute_difference_as_percent_of_the_mean_size": 46.8}, "CCSD(T) against ωB97M-V": {"on_each_pair's_order": {"agree": 11, "disagree": 0, "too_close_to_tell": 4}, "mean_difference": 1.6, "mean_absolute_difference_as_percent_of_the_mean_size": 45.9}}}, {"quantity": "log₁₀ K of exchange, with no outer waters", "methods_and_checks": ["Single points in def2-TZVPD and SMD water, with any CCSD(T) in a local approximation (DLPNO) and near its basis limit, on B3LYP-D4's structures and vibrations of the lowest forms that a learned potential proposed, at 25 °C. Each species' form was chosen by ωB97M-V, allowing for outer waters, and so needn't be its lowest without them, or in another method. We found too few measured constants of this sort to check it. As a rough guide, this is the check of our binding constants. Against 553 binding constants that were measured, or follow from measured constants, ωB97M-V's values with no outer waters were 9.3 powers of ten off on average (185% of their mean size), with a mean error of +9.3.", {"for": ["Ti"], "about": "The local approximation can err more for a metal's oxo ions than for other species. On seven such reactions it was within 0.04 eV of canonical CCSD(T) for four, and off by 1.0, 2.2 and 2.3 powers of ten for the rest, the last being for HMnO₄'s pKa with no outer waters, which it puts at −2.0 against the canonical −4.3 (about 50% off)."}], "agreement": {"margin": 0.5, "all methods": {"on_each_pair's_order": {"agree": 22, "disagree": 0, "too_close_to_tell": 6}}, "PBE0-D3(BJ) against ωB97M-V": {"on_each_pair's_order": {"agree": 25, "disagree": 0, "too_close_to_tell": 3}, "mean_difference": 3.46, "mean_absolute_difference_as_percent_of_the_mean_size": 39.6}, "r²SCAN-D4 against ωB97M-V": {"on_each_pair's_order": {"agree": 25, "disagree": 0, "too_close_to_tell": 3}, "mean_difference": 2.26, "mean_absolute_difference_as_percent_of_the_mean_size": 25.9}, "LC-ωPBE-D3(BJ) against ωB97M-V": {"on_each_pair's_order": {"agree": 24, "disagree": 0, "too_close_to_tell": 4}, "mean_difference": 3.18, "mean_absolute_difference_as_percent_of_the_mean_size": 36.3}, "CCSD(T) against ωB97M-V": {"on_each_pair's_order": {"agree": 16, "disagree": 0, "too_close_to_tell": 5}, "mean_difference": 2.9, "mean_absolute_difference_as_percent_of_the_mean_size": 35.1}}}, {"quantity": "the product's shortest bond from the centre to that ligand, in Å", "methods_and_checks": ["B3LYP-D4 in C-PCM water, with no outer waters. Each species' form was chosen by ωB97M-V, allowing for outer waters, and so needn't be its lowest without them, or in another method."]}]}